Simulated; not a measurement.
{"formula": "LaSeS", "space_group": "P4/nmm", "property": "orbital make-up of the electronic states", "method": {"name": "r²SCAN, with Löwdin's projections of the states", "program": "our DFT code", "known_error": "In our tests on 61 crystals, our DFT code and VASP agreed within 0.05 eV on a centre and 1 point on a share nine times in ten, but another choice of orbitals often changes a share by 10 to 60% of itself, and typically moves a centre by 0.1 eV, or by 0.3 for an early metal's d and 0.7 for a metal's p."}, "notes": ["Our DFT code projects the states on free atoms' orbitals, made orthogonal by Löwdin's method, and our own script averages over energy, so counts and shares are approximate.", "A shell's centre is the mean energy of the middle 80% of its filled states, over all its element's atoms, and its marks are the means around their 10% and 90% points. Its count includes its share of the bonds, so a formally empty shell has one too.", "Energies are from the Fermi level, and states are counted down to −12 eV, or −17 for La 5d, Se 4p and S 3p. A shell may have gaps between its marks, so its centre is a mean and needn't be a level. Weight in a distant band can pull a mark far out, and the centre too.", "Densities of states are of both spins, and are converged to about 5%, except beside narrow peaks and in dips. Those at the Fermi level are averaged over about 0.1 eV, so beside a steep edge they take in its tail.", "The rest of the states lies in shells that aren't named, such as most elements' outer s, or in no orbital, as between the atoms. Most metals' empty p shells aren't projected on, so their neighbours' counts and shares take in part of that weight.", "The d shell of La is wide enough to take in part of the neighbours' states, so its weight in the filled states and at the Fermi level can be too high.", "The f shell of La is empty in the free atom, so its count is mixed in from other states, and its weight in the filled states and at the Fermi level depends much on the projection.", "These states are calculated without spin–orbit coupling, which would split Se 4p."], "caution": "The crystal's structure or ground state is in some doubt; see the notes after the results.", "values": {"filled_shells": {"La 5d": {"electrons_per_atom": 1.8, "centre_eV": null, "lower_mark_eV": null, "upper_mark_eV": -2.5}, "La 4f": {"electrons_per_atom": 0.2, "centre_eV": -2.58, "lower_mark_eV": -4.0, "upper_mark_eV": -1.0}, "Se 4p": {"electrons_per_atom": 4.2, "centre_eV": -3.52, "lower_mark_eV": -5.6, "upper_mark_eV": -1.2}, "S 3p": {"electrons_per_atom": 4.7, "centre_eV": -3.2, "lower_mark_eV": -4.4, "upper_mark_eV": -2.2}}, "states_at_the_fermi_level_per_eV_per_atom": 0.15, "mean_states_per_eV_per_atom_in_ranges_from_the_fermi_level": {"−1.5 to 0 eV": 0.15, "−0.3 to 0 eV": 0.15, "0 to 0.3 eV": 0.17, "0 to 1.5 eV": 0.28}, "shares_at_the_fermi_level_percent": {"Se 4p": 66, "La 5d": 19, "La 4f": 6, "S 3p": 3, "the rest": 6}, "states_at_the_fermi_level_per_eV_per_atom_of_its_element": {"La 5d": 0.088, "La 4f": 0.027, "Se 4p": 0.3, "S 3p": 0.013}}, "structure": {"origin_choice": 2, "cell": {"a": 4.145, "c": 8.463}, "sites": [["La", "2c", 0.25, 0.25, 0.2855], ["Se", "2a", 0.75, 0.25, 0], ["S", "2c", 0.25, 0.25, 0.6341]], "relaxed_in": "r²SCAN", "starting_structure": "a calculated one from the Alexandria database"}, "ground_state": {"method": "r²SCAN", "program": "our DFT code", "energy_above_hull_meV_per_atom": 32, "magnetic_order": "none"}, "notes_on_the_results": {"notes": ["Part of La 5d lies far down, among the s bands, which pull its lower mark down to −12.7 eV, and can pull its centre too, which comes out at −4.49 eV, so neither is given as a value.", "Within 1.5 eV of the Fermi level the density of states, per eV and atom and averaged over about 0.1 eV, is highest (0.49) at the upper end of that range. Within 1.5 eV of the Fermi level it is lowest (0.14) at −0.65 eV.", "The remaining notes are on the crystal's structure and ground state.", "The crystal lies 32 meV per atom above another structure of this formula, one from the Materials Project in space group P2_1/c."]}, "run_times": {"this_property": ["Our DFT code, r²SCAN single point with density of states (6 atoms, 405 k-points, 2,048-point k-mesh for the density of states): 34 s on 4 vCPUs (AMD EPYC)."]}}